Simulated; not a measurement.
{"series": "Knocking Hf, kicked with any ligands of its own, off bare monoclinic HfO₂(-111), along the normal, after a modification (1 in the cell, or 0.8 per nm²)", "what_changes": "the modifier, and with it the site", "about": "These values are gathered from the members' own records, and the series may have further members that aren't given here. A pair of members is compared in the methods that have both. The methods disagree on it if two put it in opposite orders, each by more than any stated margin, and it's otherwise too close to tell if one is within that margin. Signs are counted likewise. A percentage is null where the mean size is within the margin. Agreement between methods doesn't show that they're right.", "quantities": [{"quantity": "the least kick that takes it off, in eV", "methods_and_checks": ["Molecular dynamics in r²SCAN in VASP, on few k-points, with each threshold found to within 3%. Where surfaces are compared, each has one site, chosen for its few bonds to the host, and beside a foreign atom if any is. It needn't be the easiest site. A group's atoms all get the same velocity, and the threshold for a recoil of just one of them could be quite different. A sample was searched again in other functionals. Three thresholds in r²SCAN were checked against electron-beam damage. A threshold's largest part is the energy to free an atom, which was checked by 24 elements' cohesive energies, without zero-point or spin–orbit terms. In r²SCAN those are a mean of 0.36 eV (6%) off, and the differences between elements 0.51 eV (25%), of which 94% have the right sign. The three thresholds meet the marks that were set beforehand, and those differences miss theirs, of 20%. Neither check has a surface of this sort, so it's unchecked."], "members": [{"member": "O replaced by 2 Cl: Hf from atom 96, with 7 bonds to Cl and O", "note": "HfCl₂O leaves. Its own record lists doubts.", "r²SCAN": 24.9}, {"member": "O replaced by 2 F: Hf from atom 98, with 7 bonds to F and O", "note": "HfF₂O leaves. After a weaker kick it comes back while moving fast sideways, and might then bounce off. Its own record lists doubts.", "r²SCAN": 20.2}, {"member": "O replaced by S: Hf from atom 96, with 6 bonds to O and S", "note": "HfOS leaves.", "r²SCAN": 17.3}, {"member": "added HBr: Hf from atom 97, with 7 bonds to Br and O", "note": "HfBrO leaves.", "r²SCAN": 17.2}, {"member": "added HCl: Hf from atom 98, with 7 bonds to Cl and O", "note": "HfClO leaves.", "r²SCAN": 17.2}, {"member": "added HF: Hf from atom 98, with 7 bonds to F and O", "note": "HfFO(OH) leaves. Its own record lists doubts.", "r²SCAN": 24.2}]}, {"quantity": "the frozen removal energy, in eV", "methods_and_checks": ["In VASP, on few k-points. The energy to take the kicked atoms far away with every atom frozen, theirs and the slab's, as single points on the r²SCAN structure. The slab and the free atoms are each neutral, and each the lowest that a few starting spins led to. The other methods start from r²SCAN's electronic states, and only rVV10 has long-range dispersion. Nothing relaxes, so it's more than a desorption energy. It can't be measured."], "members": [{"member": "O replaced by 2 Cl: Hf from atom 96, with 7 bonds to Cl and O", "note": "Its own record lists doubts.", "r²SCAN": 24.65, "r²SCAN+rVV10": 24.98, "PBEsol": 24.59, "RPBE": 22.16, "HSE06": 24.84}, {"member": "O replaced by 2 F: Hf from atom 98, with 7 bonds to F and O", "note": "Its own record lists doubts.", "r²SCAN": 25.57, "r²SCAN+rVV10": 25.9, "PBEsol": 25.48, "RPBE": 23.1, "HSE06": 25.58}, {"member": "O replaced by S: Hf from atom 96, with 6 bonds to O and S", "r²SCAN": 23.47, "r²SCAN+rVV10": 23.79, "PBEsol": 23.57, "RPBE": 21.27, "HSE06": 23.52}, {"member": "added HBr: Hf from atom 97, with 7 bonds to Br and O", "r²SCAN": 24.66, "r²SCAN+rVV10": 24.99, "PBEsol": 24.59, "RPBE": 22.27, "HSE06": 24.75}, {"member": "added HCl: Hf from atom 98, with 7 bonds to Cl and O", "r²SCAN": 24.77, "r²SCAN+rVV10": 25.09, "PBEsol": 24.72, "RPBE": 22.39, "HSE06": 24.83}, {"member": "added HF: Hf from atom 98, with 7 bonds to F and O", "note": "Its own record lists doubts.", "r²SCAN": 26.09, "r²SCAN+rVV10": 26.42, "PBEsol": 25.88, "RPBE": 23.49, "HSE06": 26.31}], "agreement": {"margin": 0.1, "all methods": {"on_each_member's_sign": {"agree": 6, "disagree": 0}, "on_each_pair's_order": {"agree": 12, "disagree": 0, "too_close_to_tell": 3}}, "r²SCAN+rVV10 against r²SCAN": {"on_each_member's_sign": {"agree": 6, "disagree": 0}, "on_each_pair's_order": {"agree": 13, "disagree": 0, "too_close_to_tell": 2}, "mean_difference": 0.327, "mean_absolute_difference_as_percent_of_the_mean_size": 1.3, "mean_absolute_difference_in_changes_between_members_as_percent_of_their_mean_size": 0.5}, "PBEsol against r²SCAN": {"on_each_member's_sign": {"agree": 6, "disagree": 0}, "on_each_pair's_order": {"agree": 14, "disagree": 0, "too_close_to_tell": 1}, "mean_difference": -0.0633, "mean_absolute_difference_as_percent_of_the_mean_size": 0.4, "mean_absolute_difference_in_changes_between_members_as_percent_of_their_mean_size": 10.5}, "RPBE against r²SCAN": {"on_each_member's_sign": {"agree": 6, "disagree": 0}, "on_each_pair's_order": {"agree": 14, "disagree": 0, "too_close_to_tell": 1}, "mean_difference": -2.42, "mean_absolute_difference_as_percent_of_the_mean_size": 9.7, "mean_absolute_difference_in_changes_between_members_as_percent_of_their_mean_size": 15.1}, "HSE06 against r²SCAN": {"on_each_member's_sign": {"agree": 6, "disagree": 0}, "on_each_pair's_order": {"agree": 12, "disagree": 0, "too_close_to_tell": 3}, "mean_difference": 0.103, "mean_absolute_difference_as_percent_of_the_mean_size": 0.4, "mean_absolute_difference_in_changes_between_members_as_percent_of_their_mean_size": 9.4}}}]}